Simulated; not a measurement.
{"property": "core-level binding energies and their shifts (XPS)", "surface": "hydroxylated β-Ga₂O₃(010), with 5.8 terminal OH and 5.8 bridging OH per nm²", "species": "What this step leaves on the surface.", "step": "First ligand exchange, on hydroxylated β-Ga₂O₃(010), with 5.8 terminal OH and 5.8 bridging OH per nm²: GaMe₃ binds at O–H and loses Me as CH₄", "equation": "O–H* + GaMe₃ → O–GaMe₂* + CH₄", "notation": "A star marks what is bound to the surface. Me is methyl.", "molecules": ["GaMe₃, trimethylgallium (TMGa)", "CH₄, methane"], "structure_from": "r²SCAN+rVV10 in our DFT code relaxed it, after a search with a learned potential. In that functional the step's energy is -2.07 eV, where a negative one is downhill. That doesn't show that the step occurs, and the product may have lower forms.", "series": ["Core levels after a step on several surfaces: GaMe₃ binds at X–H and loses Me as CH₄, changing the surface", "Core levels after a step on hydroxylated β-Ga₂O₃(010), with 5.8 terminal OH and 5.8 bridging OH per nm²: MMe₃ binds at O–H and loses Me as CH₄, changing the central atom M", "Core levels after a step on hydroxylated β-Ga₂O₃(010), with 5.8 terminal OH and 5.8 bridging OH per nm²: GaL₃ binds at O–H and loses L as HL, changing the ligand L", "Core levels after a step on hydroxylated β-Ga₂O₃(010), with 5.8 terminal OH and 5.8 bridging OH per nm²: a precursor of Ga binds at O–H and loses Me as CH₄, changing the rest of the precursor", "Core levels after a step on hydroxylated β-Ga₂O₃(010), with 5.8 terminal OH and 5.8 bridging OH per nm²: GaMe₃ loses one Me after another, the first as it arrives from the gas, changing the number of ligands already lost"], "slab": "The slab was cut from the bulk crystal, with 6 planes, of which the lowest 2 are held. Water was split on it, at places that were sought with the learned potential PET-MAD and ranked in r²SCAN+rVV10. Its back has the same ending, which is held too. Here its cell has 88 O, 49 Ga, 37 H and 2 C in all, on 1.37 nm², which makes 0.73 of the added species per nm². The clean face is metastable, as a rearranged form of a slab of 168 atoms lies about 0.9 eV lower in r²SCAN+rVV10.", "definition": "A binding energy is the energy that takes one electron out of that atom's core shell, with the other electrons relaxed and the nuclei held, as in the main line of an X-ray photoelectron spectrum (XPS). It counts from the clean face's vacuum level, with the substrate's own lines held where they are on the clean face, as spectra are aligned in practice. A measured spectrum counts from the sample's Fermi level, and so lies several eV lower, so it's the distances between the lines here, the substrate's included, that compare with one. A shift is this line less the other, so that a positive one is a higher binding energy. Its initial-state part is the change in the depth of the shell's Kohn–Sham level without a hole, and its final-state part is the rest, which is negative where the hole is better screened. Satellites, multiplets and vibrations are left out.", "method": "Plane-wave PAW DFT in VASP 6.6.1, in r²SCAN, HSE06 and PBEsol, all on that one structure, with a cutoff of 450 eV, real-space projectors, Gaussian smearing of 0.05 eV, the Γ point, and the Coulomb kernel cut off across the vacuum. The PAW files are O, Ga_d, H and C. Each energy is the difference of two self-consistent total energies, with and without the hole (ΔSCF). The hole is spherical and has no spin, and the rest of the core is frozen. The runs have no spin. The electron leaves the slab. Our own classical correction turns the thin slab, with a hole in every cell, into a thick solid with one hole. It treats the hole as a charge in a layered dielectric (after Komsa and Pasquarello, Phys. Rev. Lett. 110, 095505, 2013), whose permittivity is the slab's own answer to a field in r²SCAN. With a hole the bands' fillings are held, with few or no empty bands, so VASP's warnings of too few bands and of their order are expected. The energy is minimised until a step gains under 3 meV, or for at most 16 steps (twice, if those still gain over 30), in PBEsol from the ground state's orbitals, and then in each other functional from the last one's. That aims at the state which grows out of the ground state, though where the hole pulls an empty level down, electrons can drift into it. Charges are Bader's, from critic2, and count the hole's own. They're only a rough guide to a shift, since a hole makes its atom's basin swell, and the border between two atoms of one element moves easily. So a species' gain of Bader electrons overstates what the hole draws from the slab, most of all where its atom is bonded to the surface. A bond here is a distance within about 0.4 Å of the sum of two covalent radii.", "scale": "The calculation gives only differences, so each functional is made to match one measured line of each element, which no shift depends on: Ga 2p3/2 at 1116.4 eV from the Fermi level in gallium (as given by the X-Ray Data Booklet), with HSE06 made to match r²SCAN on GaMe3 gas instead; C 1s at 290.84 eV in CH4 gas (as given by Wang and Chong, 2025); O 1s at 539.9 eV in H2O gas (as given by Ozaki et al., 2016). ", "known_errors": "Our lab check was on OH, water and small molecules on oxides, half of them on TiO₂. r²SCAN missed 14 measured shifts between two lines of one element in one sample by 0.30 eV on average, or 11% of their mean size (HSE06 by 0.31 eV and PBEsol by 0.29 eV), and by 1.1 at most, and had the right sign in 14 of the 14 of 0.2 eV or more. It missed 4 distances between lines of unlike elements by 0.34 eV on average, or 0.16% (HSE06 by 0.26 eV and PBEsol by 0.53 eV), and by 0.5 at most. That met our own marks. It had no case like this one, with such a species on this sort of substrate, so these values' errors may be larger. The scale of Ga is set in a metallic crystal, and carries over to other materials less well. On such scales r²SCAN's binding energies of gases were off from measurements by -0.1 to +0.1 eV for Sn, -1.2 to -0.3 eV for Ti, -1.1 to -0.3 eV for Cr, +0.3 to +0.4 eV for Fe and +0.2 to +0.9 eV for Co (at most 0.3%), and no other element was tested. A distance between such a line and another element's has that error too, and shifts between like compounds should be surer. On the molecules by which we chose the PAW files, r²SCAN's shifts differed on average from those of all-electron PySCF, whose whole core relaxes, by 0.04 eV for Ga (2%; 4 molecules; 0.29 eV in the final-state part alone), 0.05 eV for C (1%; 10 molecules; 0.03 eV in the final-state part alone) and 0.03 eV for O (2%; 8 molecules; 0.05 eV in the final-state part alone). In tests on a few insulators and semiconductors, a line moved by 0.03 eV on average and 0.16 at most with the holes twice as far apart, at the same coverage (21 holes, in PBEsol); by 0.03 eV on average and 0.10 at most with a thicker slab (9 holes, in PBEsol); by 0.01 eV on average and 0.08 at most with a finer k-mesh (15 holes, in PBEsol); by 0.03 eV on average and 0.13 at most with a cutoff of 600 eV and exact projectors (9 holes, in r²SCAN). Between our thin slabs of one compound, the distance of the substrate's own lines from each other varies by up to about 0.4 eV (0.7 in SrTiO₃). No shift of a surface species from a free molecule was checked against measurements, and such a one also has the error of the face's vacuum level. The lines are for this coverage, and include the field of the species in the other cells. In three PBEsol tests outside metals, a quarter of the coverage moved a line by 0.14 to 0.37 eV, or 14 to 27% of the species' change to the vacuum level. A line also depends on its structure: bonds 0.02 Å shorter moved one molecule's Hf 4f by 0.22 eV.", "substrate": {"about": "Its own lines are of a hole on one atom near the clean slab's middle, which is only 6 Å under its outermost atoms, moved by their initial-state shifts to the mean of that element's atoms there.", "binding_energy_eV": {"Ga 2p3/2": {"r²SCAN": 1122.49, "HSE06": 1122.66, "PBEsol": 1122.23}, "O 1s": {"r²SCAN": 535.74, "HSE06": 535.76, "PBEsol": 535.77}}, "standard_deviation_of_those_atoms'_levels_in_r²SCAN_eV": {"Ga": 0.1, "O": 0.19}, "electronic_permittivity_in_the_slab's_middle_in_r²SCAN": 3.7, "change_of_the_vacuum_level_from_the_clean_face's_in_r²SCAN_eV": -0.08}, "lines": [{"line": "Ga 2p3/2", "atom": "Ga1", "which_is": "Ga in C2H6Ga, bonded to 2 C, and to 2 O of the surface", "atoms_like_it_with_itself": 1, "bond_lengths_ang": {"C": [1.96, 1.97], "surface O": [1.93, 2.0]}, "height_over_the_clean_face's_outermost_heavy_atom_ang": 0.1, "binding_energy_eV": {"r²SCAN": 1122.22, "HSE06": 1122.29, "PBEsol": 1122.03}, "shifts": [{"from": "the substrate's own line", "eV": {"r²SCAN": -0.27, "HSE06": -0.37, "PBEsol": -0.2}, "initial-state_part_in_r²SCAN_eV": -0.11, "final-state_part_in_r²SCAN_eV": -0.16}, {"from": "free GaMe3's Ga bonded to 3 C", "eV": {"r²SCAN": -0.94, "HSE06": -0.86, "PBEsol": -1.04}, "initial-state_part_in_r²SCAN_eV": 0.02, "final-state_part_in_r²SCAN_eV": -0.96}], "in_r²SCAN": {"bader_charge_without_and_with_the_hole_e": [1.5, 1.82], "species'_gain_of_bader_electrons_with_the_hole": 0.27, "correction_for_the_hole's_images_already_included_eV": 2.59}}, {"line": "C 1s", "atom": "C2", "which_is": "C in C2H6Ga, bonded to 3 H and Ga", "atoms_like_it_with_itself": 2, "bond_lengths_ang": {"H": [1.09, 1.09, 1.1], "Ga": [1.96]}, "height_over_the_clean_face's_outermost_heavy_atom_ang": 0.6, "binding_energy_eV": {"r²SCAN": 288.49, "HSE06": 288.54, "PBEsol": 288.5}, "shifts": [{"from": "free GaMe3's C bonded to 3 H and Ga", "eV": {"r²SCAN": -1.09, "HSE06": -1.06, "PBEsol": -1.17}, "initial-state_part_in_r²SCAN_eV": 0.12, "final-state_part_in_r²SCAN_eV": -1.21}], "in_r²SCAN": {"bader_charge_without_and_with_the_hole_e": [-0.45, -1.23], "species'_gain_of_bader_electrons_with_the_hole": 0.17, "range_of_the_like_atoms'_initial-state_shifts_from_this_one_eV": [0.0, 0.31], "correction_for_the_hole's_images_already_included_eV": 2.62}}, {"line": "O 1s", "atom": "O3", "which_is": "surface O bonded to H and Ga, and to Ga of the species", "atoms_like_it_with_itself": 1, "bond_lengths_ang": {"H": [0.97], "Ga": [1.91], "species Ga": [2.0]}, "height_over_the_clean_face's_outermost_heavy_atom_ang": -0.3, "binding_energy_eV": {"r²SCAN": 537.44, "HSE06": 537.45, "PBEsol": 537.35}, "shifts": [{"from": "the substrate's own line", "eV": {"r²SCAN": 1.7, "HSE06": 1.69, "PBEsol": 1.58}, "initial-state_part_in_r²SCAN_eV": 0.78, "final-state_part_in_r²SCAN_eV": 0.92}], "in_r²SCAN": {"bader_charge_without_and_with_the_hole_e": [-1.31, -0.82], "correction_for_the_hole's_images_already_included_eV": 2.5}}, {"line": "O 1s", "atom": "O4", "which_is": "surface O bonded to 2 Ga, and to Ga of the species", "atoms_like_it_with_itself": 1, "bond_lengths_ang": {"Ga": [1.87, 1.91], "species Ga": [1.93]}, "height_over_the_clean_face's_outermost_heavy_atom_ang": -1.7, "binding_energy_eV": {"r²SCAN": 535.96, "HSE06": 535.98, "PBEsol": 536.0}, "shifts": [{"from": "the substrate's own line", "eV": {"r²SCAN": 0.22, "HSE06": 0.22, "PBEsol": 0.23}, "initial-state_part_in_r²SCAN_eV": 0.23, "final-state_part_in_r²SCAN_eV": -0.01}], "in_r²SCAN": {"bader_charge_without_and_with_the_hole_e": [-1.28, -0.78], "correction_for_the_hole's_images_already_included_eV": 2.39}}], "agreement_of_the_functionals": {"shifts_whose_sign_they_agree_on": 5, "shifts_whose_sign_they_disagree_on": 0, "their_mean_span": "0.12 eV, or 14% of the shifts' mean size"}, "clean_face's_top_atoms'_binding_energies_in_r²SCAN_eV": ["O bonded to H and Ga, 0.2 Å deep: 536.30", "O bonded to H and Ga, 0.6 Å deep: 536.90", "Ga bonded to 4 O, 1.6 Å deep: 1122.52", "O bonded to H and 2 Ga, 1.7 Å deep: 536.92", "Ga bonded to 5 O, 1.9 Å deep: 1122.60", "Ga bonded to 6 O, 3.2 Å deep: 1122.49", "O bonded to 3 Ga, 1.9 Å deep: 535.66", "O bonded to 4 Ga, 3.3 Å deep: 535.92", "Ga bonded to 4 O, 3.4 Å deep: 1122.70"], "structure": {"about": "In Å, with z along the outward normal. The atoms with lines are numbered, and the rest of the species and the slab's nearest atoms follow.", "cell_ang": [[11.595, 0.0, 0.0], [-2.913, 11.854, 0.0], [0.0, 0.0, 24.0]], "atoms": ["Ga1 0.00 0.00 0.00", "C2 -1.35 1.32 0.50", "O3 1.66 1.05 -0.35", "O4 -0.04 -0.80 -1.75", "C 0.36 -1.30 1.44", "H -0.08 -0.89 2.35", "H 1.42 -1.45 1.63", "H -0.12 -2.27 1.29", "H -2.22 0.83 0.94", "H -0.89 1.93 1.29", "H -1.70 2.03 -0.25", "H 1.62 1.91 0.08", "Ga -0.14 0.23 -3.31", "Ga 0.30 -2.66 -2.01", "Ga 2.60 1.17 -2.02", "H 1.51 -2.74 0.17", "H -0.71 3.65 -1.09", "O -2.92 3.02 -1.97", "Ga -3.24 1.17 -1.99", "O -0.19 3.23 -1.82", "H 2.51 -1.25 -1.21", "O -4.40 0.85 -0.56", "O 2.96 -0.71 -1.91", "O 1.76 -2.71 -0.76", "O -2.83 -0.73 -1.89", "O 2.91 3.01 -1.95", "O -1.30 -2.77 -3.36", "O 1.36 -2.66 -3.53", "O 1.44 1.15 -3.48", "H -4.86 1.63 -0.25", "H -2.28 4.99 0.15", "O -1.68 1.25 -3.34", "O -1.41 5.15 -0.26", "O -0.12 -0.71 -4.91", "H -3.31 -1.23 -1.18"]}, "run_times": ["the ground state of a slab in VASP, in PBEsol and then r²SCAN and then HSE06, with its answer to a field (176 atoms): 4,121 s on 16 vCPUs (AMD EPYC).", "a core hole of a slab in VASP, in PBEsol and then r²SCAN and then HSE06, 4 runs (176 atoms): 2,325 to 4,259 s each on 16 vCPUs (AMD EPYC, Intel Xeon)."]}